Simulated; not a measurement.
{"formula": "CmI2Br", "space_group": "C2/m", "property": "relaxed structure and formation energy", "method": {"name": "r²SCAN+rVV10", "program": "dft", "known_error": "On compounds of Pa to Cm in our tests, with or without rVV10, it missed over 50 measured formation enthalpies by 0.07 to 0.08 eV per atom and 147 volumes by 2.2% on average."}, "notes": ["DFT took every step of the relaxation. No distortion of lower symmetry was looked for, except any that an order of spins or orbitals brings, so the crystal may be unstable against one.", "The values with spin–orbit coupling rest on a further run, with no atom moved and the spins started along c. All the others leave it out. With Pa to Cm we haven't tested the coupling's effect on the formation energy against measurement, and it can differ much between functionals and between programs.", "The hull is built from a list of measured and predicted phases of these elements, in the same method. Most of those were relaxed by a learned potential and then loosely by DFT, which in a few left the potential's cell as it was.", "In our tests the cohesive energies of Th to Cm missed by up to 1 eV per atom.", "The density takes Cm's mass number as 247.", "Our list of phases has no other structure of this formula, so none was compared.", "Nearly all the compounds of Cm from which the hull is built are copies of like elements' compounds, so a missing competing phase is likelier than usual.", "Curium has no stable isotope, so this crystal is radioactive.", "The gap of a halide in r²SCAN+rVV10 is typically 25 to 35% too narrow, by our tests.", "With spin–orbit coupling a gap in r²SCAN+rVV10 is usually too narrow, so it needn't be nearer the real one than the gap without.", "r²SCAN+rVV10 can choose the wrong magnetic order, or give one to a crystal that really has none."], "structure": {"cell": {"a": 7.62, "b": 12.838, "c": 7.333, "beta": 109.54}, "sites": [["Cm", "4g", 0, 0.1635, 0], ["I", "8j", 0.2487, 0.1674, 0.7446], ["Br", "4i", 0.2156, 0, 0.2363]], "relaxed_in": "r²SCAN+rVV10", "before_relaxation": {"source": "a guess, made by putting other elements into another crystal's structure, with its cell estimated from like compounds, by learned potentials and a fit to DFT's volumes", "space_group": "C2/m", "cell": {"a": 7.757, "b": 12.916, "c": 7.772, "beta": 108.92}, "sites": [["Cm", "4g", 0, 0.1629, 0], ["I", "8j", 0.2464, 0.174, 0.7626], ["Br", "4i", 0.1964, 0, 0.2223]]}}, "values": {"formation_energy_eV_per_atom": -1.675, "energy_above_hull_meV_per_atom": 34, "cohesive_energy_eV_per_atom": 3.81, "band_gap_eV": 2.72, "gap_is_direct": false, "least_direct_gap_eV": 2.75, "density_g_per_cm3": 5.71, "volume_Å3_per_atom": 42.25, "magnetic_order": "antiferromagnetic", "kind_of_order_is_decided_in_this_method": true, "net_moment_μB_per_formula_unit": 0.0, "formation_energy_with_spin_orbit_eV_per_atom": -1.646, "band_gap_with_spin_orbit_eV": 2.39, "dimensions_of_bonding": 2, "is_polar": false, "nearest_neighbours_Å": {"Cm–Br": 2.86, "Cm–I": 3.08}, "neighbours": {"Cm": "2 Br at 2.86 Å and 4 I at 3.08 Å [CmBr₂I₄ octahedron, angles 86 to 92°]", "I": "2 Cm at 3.08 Å (91° apart)", "Br": "2 Cm at 2.86 Å (94° apart)"}, "lowest_mixture_of_other_formulas": [{"formula": "CmI3", "space_group": "Cmcm", "share_of_atoms": 0.667, "formation_energy_eV_per_atom": -1.534, "structure_is_by_analogy": true}, {"formula": "CmBr3", "space_group": "Cmcm", "share_of_atoms": 0.333, "formation_energy_eV_per_atom": -2.057, "structure_is_by_analogy": true}], "energy_above_that_mixture_meV_per_atom": 34}, "notes_on_the_results": {"notes": ["Through its 4 I and 2 Br, Cm shares edges with 3 Cm.", "The strongest bonds, judged by their lengths, form layers, and the shortest contact between those is I–I at 4.17 Å.", "The formation energy is relative to antiferromagnetic distorted double hcp Cm, solid I₂ and solid Br₂.", "The relaxed crystal is itself among the listed phases, one built by analogy with a form of GdI₂Br.", "The band gap is indirect, from the zone-boundary point k = (0, 1, 0) to the zone-boundary point k = (0, 1, 0.5). The least direct gap lies at the zone-boundary point k = (0, 1, 0). Here k is in the reciprocal axes of the conventional cell."]}, "run_times": {"relaxation_and_ground_state": ["r²SCAN+rVV10 single point, 7 runs (8 atoms, spin-polarised): from 32 s (3×3×3 k-mesh) to 71 s (40 k-points, light settings) on 4 vCPUs, summing to 6.7 min.", "r²SCAN+rVV10 single point, 10 runs (16 atoms, spin-polarised, light settings): from 16 s (15 k-points) to 37 s (18 k-points) on 16 vCPUs, summing to 4.3 min.", "r²SCAN+rVV10 relaxation, 4 runs (8 atoms, spin-polarised): from 51 s (30 k-points, 2 steps) to 5.0 min (5×5×5 k-mesh, 5 steps) on 16 vCPUs (Intel Xeon), summing to 9.2 min.", "r²SCAN+rVV10 single point with band energies, 2 runs (8 atoms, 5×5×5 k-mesh, spin-polarised): 73 s (bands at 27 k-points) and 96 s (bands at 78 k-points) on 16 vCPUs (Intel Xeon).", "r²SCAN+rVV10 single point with band energies (8 atoms, 3×3×3 k-mesh, bands at 11 k-points, spin-polarised): 1.8 min on 4 vCPUs (Intel Xeon).", "r²SCAN+rVV10+SOC single point with band energies, 2 runs (8 atoms, 3×3×3 k-mesh): 7.4 min (bands at 11 k-points) and 13 min (with a search for the band edges over many further k-points) on 16 vCPUs (Intel Xeon).", "Together these used 10 vCPU-hours."]}}